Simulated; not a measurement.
{"formula": "MgMnPd6", "space_group": "P4/mmm", "property": "altermagnetism and spin splitting", "method": {"name": "r²SCAN", "program": "dft", "known_error": "Its classing of a given order agreed with a second analysis for all 137 antiferromagnets in our tests, so it is as sure as the calculated order and structure."}, "notes": ["In the calculated order, spins are parallel out to 7.83 Å, and opposed in all of the Mn–Mn pairs at 7.84 Å and in half at 8.76 Å. The real crystal's pattern can be another.", "The remaining notes are on the crystal's structure and ground state.", "r²SCAN can give a metal moments that are too large, or that the real one lacks, and can choose the wrong order."], "values": {"is_altermagnet": false, "largest_spin_moment_within_a_sphere_μB": 4.16}, "structure": {"cell": {"a": 3.914, "c": 7.843}, "sites": [["Mg", "1a", 0, 0, 0], ["Mn", "1b", 0, 0, 0.5], ["Pd", "1c", 0.5, 0.5, 0], ["Pd", "1d", 0.5, 0.5, 0.5], ["Pd", "4i", 0, 0.5, 0.253]], "relaxed_in": "r²SCAN", "starting_structure": "a calculated one from the Alexandria database"}, "ground_state": {"method": "r²SCAN", "program": "dft", "energy_above_hull_meV_per_atom": 5, "magnetic_order": "antiferromagnetic"}, "notes_on_the_results": {"notes": ["It isn't an altermagnet, since a translation takes one spin's atoms to the other's, which makes the two spins' bands the same at every k-point. None of the orders that were searched is one."]}}